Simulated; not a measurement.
{"material": "Bi₂Se₃ on MoSe₂", "family": "stacked monolayers of unlike semiconductors", "design": {"first": "MoSe2", "second": "Bi2Se3"}, "what": "The band offsets of one monolayer on another. The barrier for an electron is the second sheet's conduction edge less the first's, and for a hole the first's valence edge less the second's. Where a sheet's two faces are of different elements, the one named last faces the other sheet. A polar sheet's free structure may be given either way up. No sheet's stability was tested. Structures are Cartesian, in Å.", "method": "The programs are VASP 6.6.1 (our patched build r9) and our DFT code, both without spin polarisation. Each free sheet is relaxed in r²SCAN+rVV10 in VASP, within its structure type, after a rough relaxation in PBEsol. Its band edges against the vacuum are from HSE06 in VASP, plus a shift by spin–orbit coupling. Its r²SCAN edges, which are given for comparison, are also VASP's, without the coupling. For MoSe₂, the spin–orbit shift is from r²SCAN in VASP. For Bi₂Se₃, the spin–orbit shift is the difference between HSE06's bands with and without the coupling, in our DFT code. That sheet's bands are then interpolated onto a finer k-mesh, with the help of r²SCAN's bands with the coupling, also from our DFT code. A slightly strained common cell gives the spacing, the binding and the dipole that joining makes, which is added to the offsets. The stack is relaxed in r²SCAN+rVV10 in VASP, with no dipole correction. Its binding and dipole are from single points in r²SCAN+rVV10 in our DFT code, with a dipole correction and without spin–orbit coupling. The common cell stands for a twisted or incommensurate stack, on which the spacing and binding depend. The sheets' mixing of states and screening of each other are left out, as are excitons, and an alloy is one ordered cell. The check against measurements used only VASP, with spin–orbit shifts from r²SCAN, so the steps in our DFT code are untested against measurement.", "check_against_measurements": {"summary": "No barrier for electrons was scored against a measurement in this family. Five between dichalcogenides of Mo, W or Pt were missed by 0.07 eV on average (Baranowski 2017, Li 2021, Catanzaro 2023, Zhao 2024, Zhang 2025). The one that was found for another sheet, from MoS₂ into BN, is converted from two measurements for holes that disagree (Xing 2020, Huberich 2026), and the calculation is 1.3 eV under their mean. The barrier for holes failed its check, mostly through doubtful measurements that it missed by up to 2.8 eV, as from WSe₂ into SnS₂ (Zribi 2019). It was 0.4 to 0.5 eV too small into BN from three dichalcogenides (Ulstrup 2019, Sushko 2020, Magorrian 2022), and 0.4 too large from MoSe₂ into PbI₂ (Xiao 2020). From WS₂ into GaS it is 0.97 eV, against 0.58 for stoichiometric GaS and 0.92 for a sulphur-poor film (Lu 2021). The least change below is a guess from those misses. No binding energy was checked.", "properties": {"barrier for electrons": {"bar": "unchecked", "least_change_taken_as_resolved": "0.6 eV"}}, "failed": {"barrier for holes": "an error in a change of 1.12 eV, against a bar of 0.35 and 1.07 for predicting no change, mostly through three doubtful measurements among nine"}}, "first": {"name": "MoSe2", "formula": "MoSe2", "structure_type": "trigonal prisms, like MoS₂", "edges_against_the_facing_vacuum_eV": {"r2SCAN": {"valence": -5.551, "conduction": -3.987}, "HSE06": {"valence": -5.744, "conduction": -3.84}, "HSE06_with_spin_orbit_shift": {"valence": -5.643, "conduction": -3.849}}, "edges_in_this_cell's_zone": ["K", "K"], "gap_eV": 1.795, "least_direct_gap_eV": 1.795, "vacuum_rise_from_far_to_facing_side_eV": 0.0, "before_relaxing": {"symbols": ["Se", "Mo", "Se"], "cell": [[3.3536, 0.0, 0.0], [-1.6768, 2.904303, 0.0], [0.0, 0.0, 17.349461]], "positions": [[-0.0, 1.936202, 7.0], [0.0, 0.0, 8.674731], [-0.0, 1.936202, 10.349461]]}, "relaxed": {"symbols": ["Se", "Mo", "Se"], "cell": [[3.307754, 0.0, 0.0], [-1.653877, 2.864599, 0.0], [0.0, 0.0, 17.318361]], "positions": [[-0.0, 1.909733, 7.0], [-0.0, 0.0, 8.65918], [-0.0, 1.909733, 10.318361]]}}, "second": {"name": "Bi2Se3", "formula": "Bi2Se3", "structure_type": "five planes, like Bi₂Te₃", "edges_against_the_facing_vacuum_eV": {"r2SCAN": {"valence": -6.202, "conduction": -4.97}, "HSE06": {"valence": -6.421, "conduction": -4.964}, "HSE06_with_spin_orbit_shift": {"valence": -6.317, "conduction": -5.525}}, "edges_in_this_cell's_zone": ["0.41 Å⁻¹ from Γ", "Γ"], "gap_eV": 0.792, "least_direct_gap_eV": 1.094, "vacuum_rise_from_far_to_facing_side_eV": -0.0, "before_relaxing": {"symbols": ["Se", "Bi", "Se", "Bi", "Se"], "cell": [[4.23, 0.0, 0.0], [-2.115, 3.663287, 0.0], [0.0, 0.0, 19.64]], "positions": [[0.0, 0.0, 7.0], [0.0, 2.442192, 8.41], [2.115, 1.221096, 9.82], [0.0, 0.0, 11.23], [0.0, 2.442192, 12.64]]}, "relaxed": {"symbols": ["Se", "Bi", "Se", "Bi", "Se"], "cell": [[4.131116, 0.0, 0.0], [-2.065558, 3.577652, 0.0], [0.0, 0.0, 21.00581]], "positions": [[0.0, 0.0, 7.0], [0.0, 2.385101, 8.558279], [2.065558, 1.192551, 10.502905], [-0.0, 0.0, 12.447531], [0.0, 2.385101, 14.00581]]}}, "alignment": "type II, with electrons in Bi₂Se₃ and holes in MoSe₂, 0.17 eV apart", "barriers_from_first_into_second_eV": {"electron": -1.627, "hole": 0.624}, "stack": {"principal_strains": [[-0.0037, -0.0037], [0.0038, 0.0038]], "spacing_A": 3.449, "rigid_binding_meV_per_A2": 15.19, "rise_of_second_sheet_by_the_dipole_eV": 0.049, "before_relaxing": {"symbols": ["Se", "Mo", "Se", "Se", "Mo", "Se", "Se", "Mo", "Se", "Se", "Mo", "Se", "Se", "Mo", "Se", "Se", "Mo", "Se", "Se", "Mo", "Se", "Se", "Mo", "Se", "Se", "Mo", "Se", "Se", "Mo", "Se", "Se", "Mo", "Se", "Se", "Mo", "Se", "Se", "Mo", "Se", "Se", "Mo", "Se", "Se", "Mo", "Se", "Se", "Mo", "Se", "Se", "Mo", "Se", "Se", "Mo", "Se", "Se", "Mo", "Se", "Se", "Bi", "Se", "Bi", "Se", "Se", "Bi", "Se", "Bi", "Se", "Se", "Bi", "Se", "Bi", "Se", "Se", "Bi", "Se", "Bi", "Se", "Se", "Bi", "Se", "Bi", "Se", "Se", "Bi", "Se", "Bi", "Se", "Se", "Bi", "Se", "Bi", "Se", "Se", "Bi", "Se", "Bi", "Se", "Se", "Bi", "Se", "Bi", "Se", "Se", "Bi", "Se", "Bi", "Se", "Se", "Bi", "Se", "Bi", "Se", "Se", "Bi", "Se", "Bi", "Se"], "cell": [[14.364487, 0.0, 0.0], [7.182244, 12.440011, 0.0], [0.0, 0.0, 27.600171]], "positions": [[12.852435, 3.491933, 7.0], [14.7425, 3.273687, 8.65918], [12.852435, 3.491933, 10.318361], [9.828333, 2.182458, 7.0], [11.718397, 1.964212, 8.65918], [9.828333, 2.182458, 10.318361], [6.80423, 0.872983, 7.0], [8.694295, 0.654737, 8.65918], [6.80423, 0.872983, 10.318361], [16.254551, 8.075095, 7.0], [18.144615, 7.856849, 8.65918], [16.254551, 8.075095, 10.318361], [13.230448, 6.76562, 7.0], [15.120513, 6.547374, 8.65918], [13.230448, 6.76562, 10.318361], [10.206346, 5.456145, 7.0], [12.09641, 5.237899, 8.65918], [10.206346, 5.456145, 10.318361], [7.182243, 4.14667, 7.0], [9.072308, 3.928424, 8.65918], [7.182243, 4.14667, 10.318361], [4.158141, 2.837195, 7.0], [6.048205, 2.61895, 8.65918], [4.158141, 2.837195, 10.318361], [1.134038, 1.527721, 7.0], [3.024103, 1.309475, 8.65918], [1.134038, 1.527721, 10.318361], [12.474422, 0.218246, 7.0], [0.0, 0.0, 8.65918], [12.474422, 0.218246, 10.318361], [16.632564, 11.348782, 7.0], [18.522628, 11.130536, 8.65918], [16.632564, 11.348782, 10.318361], [13.608461, 10.039307, 7.0], [15.498526, 9.821061, 8.65918], [13.608461, 10.039307, 10.318361], [10.584359, 8.729832, 7.0], [12.474423, 8.511586, 8.65918], [10.584359, 8.729832, 10.318361], [7.560256, 7.420357, 7.0], [9.450321, 7.202111, 8.65918], [7.560256, 7.420357, 10.318361], [4.536154, 6.110882, 7.0], [6.426218, 5.892637, 8.65918], [4.536154, 6.110882, 10.318361], [15.876538, 4.801408, 7.0], [3.402116, 4.583162, 8.65918], [15.876538, 4.801408, 10.318361], [10.962372, 12.003519, 7.0], [12.852436, 11.785273, 8.65918], [10.962372, 12.003519, 10.318361], [7.938269, 10.694044, 7.0], [9.828334, 10.475799, 8.65918], [7.938269, 10.694044, 10.318361], [19.278653, 9.38457, 7.0], [6.804231, 9.166324, 8.65918], [19.278653, 9.38457, 10.318361], [18.265609, 10.536676, 20.600171], [17.068568, 8.463341, 19.041892], [15.871528, 10.536675, 17.097266], [18.265609, 10.536676, 15.15264], [17.068568, 8.463341, 13.594361], [14.674487, 8.46334, 20.600171], [13.477447, 6.390006, 19.041892], [12.280406, 8.46334, 17.097266], [14.674487, 8.46334, 15.15264], [13.477447, 6.390006, 13.594361], [14.674487, 4.31667, 20.600171], [13.477446, 2.243335, 19.041892], [12.280406, 4.31667, 17.097266], [14.674487, 4.31667, 15.15264], [13.477446, 2.243335, 13.594361], [11.083366, 10.536676, 20.600171], [9.886325, 8.463341, 19.041892], [8.689284, 10.536675, 17.097266], [11.083366, 10.536676, 15.15264], [9.886325, 8.463341, 13.594361], [11.083365, 6.390005, 20.600171], [9.886325, 4.316671, 19.041892], [8.689284, 6.390005, 17.097266], [11.083365, 6.390005, 15.15264], [9.886325, 4.316671, 13.594361], [11.083365, 2.243335, 20.600171], [9.886325, 0.17, 19.041892], [8.689284, 2.243335, 17.097266], [11.083365, 2.243335, 15.15264], [9.886325, 0.17, 13.594361], [7.492244, 8.46334, 20.600171], [6.295203, 6.390006, 19.041892], [5.098163, 8.46334, 17.097266], [7.492244, 8.46334, 15.15264], [6.295203, 6.390006, 13.594361], [7.492244, 4.31667, 20.600171], [6.295203, 2.243335, 19.041892], [5.098162, 4.31667, 17.097266], [7.492244, 4.31667, 15.15264], [6.295203, 2.243335, 13.594361], [7.492243, 0.17, 20.600171], [13.477447, 10.536676, 19.041892], [5.098162, 0.17, 17.097266], [7.492243, 0.17, 15.15264], [13.477447, 10.536676, 13.594361], [3.901122, 6.390005, 20.600171], [2.704082, 4.316671, 19.041892], [15.871527, 6.390005, 17.097266], [3.901122, 6.390005, 15.15264], [2.704082, 4.316671, 13.594361], [3.901122, 2.243335, 20.600171], [2.704081, 0.17, 19.041892], [1.507041, 2.243335, 17.097266], [3.901122, 2.243335, 15.15264], [2.704081, 0.17, 13.594361], [0.31, 0.17, 20.600171], [6.295204, 10.536676, 19.041892], [12.280405, 0.17, 17.097266], [0.31, 0.17, 15.15264], [6.295204, 10.536676, 13.594361]]}, "relaxed": {"symbols": ["Se", "Mo", "Se", "Se", "Mo", "Se", "Se", "Mo", "Se", "Se", "Mo", "Se", "Se", "Mo", "Se", "Se", "Mo", "Se", "Se", "Mo", "Se", "Se", "Mo", "Se", "Se", "Mo", "Se", "Se", "Mo", "Se", "Se", "Mo", "Se", "Se", "Mo", "Se", "Se", "Mo", "Se", "Se", "Mo", "Se", "Se", "Mo", "Se", "Se", "Mo", "Se", "Se", "Mo", "Se", "Se", "Mo", "Se", "Se", "Mo", "Se", "Se", "Bi", "Se", "Bi", "Se", "Se", "Bi", "Se", "Bi", "Se", "Se", "Bi", "Se", "Bi", "Se", "Se", "Bi", "Se", "Bi", "Se", "Se", "Bi", "Se", "Bi", "Se", "Se", "Bi", "Se", "Bi", "Se", "Se", "Bi", "Se", "Bi", "Se", "Se", "Bi", "Se", "Bi", "Se", "Se", "Bi", "Se", "Bi", "Se", "Se", "Bi", "Se", "Bi", "Se", "Se", "Bi", "Se", "Bi", "Se", "Se", "Bi", "Se", "Bi", "Se"], "cell": [[14.364487, 0.0, 0.0], [7.182244, 12.440011, 0.0], [0.0, 0.0, 27.782462]], "positions": [[12.852329, 3.489205, 7.011095], [14.740772, 3.272985, 8.676764], [12.848977, 3.499917, 10.338947], [9.827209, 2.183472, 7.015202], [11.717386, 1.96501, 8.680049], [9.827035, 2.184322, 10.346185], [6.805069, 0.875514, 7.012988], [8.695758, 0.653297, 8.677899], [6.806916, 0.865499, 10.341382], [16.257765, 8.074089, 7.005563], [18.143383, 7.856032, 8.676547], [16.245617, 8.071096, 10.328698], [13.230287, 6.762829, 7.0], [15.118547, 6.546033, 8.663819], [13.227025, 6.771896, 10.318657], [10.204026, 5.454575, 7.009523], [12.095196, 5.239054, 8.667045], [10.209644, 5.465674, 10.335526], [7.181498, 4.147036, 7.017604], [9.072142, 3.93016, 8.68053], [7.183639, 4.148, 10.35078], [4.160207, 2.838109, 7.016736], [6.049778, 2.618501, 8.683261], [4.159437, 2.836093, 10.348247], [1.13477, 1.526616, 7.015315], [3.025459, 1.309386, 8.67989], [1.134957, 1.52901, 10.345819], [12.47468, 0.219006, 7.015906], [8.4e-05, 0.000313, 8.681067], [12.473028, 0.218293, 10.347168], [16.635927, 11.350833, 7.010036], [18.523193, 11.129934, 8.679014], [16.630486, 11.340188, 10.337949], [13.609821, 10.041764, 7.000701], [15.499475, 9.819374, 8.664253], [13.609419, 10.031607, 10.319812], [10.580363, 8.731789, 7.002933], [12.474627, 8.51225, 8.655733], [10.593099, 8.734173, 10.324694], [7.55755, 7.419098, 7.014001], [9.450769, 7.204979, 8.67063], [7.56509, 7.422935, 10.343627], [4.53695, 6.110345, 7.015904], [6.425765, 5.893044, 8.683387], [4.531188, 6.110777, 10.346776], [15.877848, 4.797343, 7.010111], [3.400383, 4.582517, 8.68072], [15.867248, 4.80435, 10.337619], [10.961798, 12.00601, 7.009823], [12.854483, 11.7841, 8.668812], [10.969974, 11.998801, 10.336102], [7.935597, 10.69473, 7.013533], [9.829254, 10.477551, 8.670383], [7.943894, 10.693537, 10.343067], [19.278977, 9.384901, 7.014411], [6.804089, 9.166676, 8.679818], [19.275397, 9.381806, 10.34479], [18.26456, 10.536037, 20.781401], [17.069038, 8.463389, 19.229105], [15.870164, 10.537311, 17.284866], [18.269212, 10.53614, 15.342179], [17.076558, 8.467948, 13.791423], [14.674981, 8.464284, 20.782264], [13.477376, 6.389231, 19.230216], [12.28081, 8.463008, 17.282844], [14.677503, 8.46293, 15.351614], [13.481251, 6.38351, 13.79937], [14.674274, 4.316258, 20.78132], [13.477069, 2.241657, 19.227667], [12.281861, 4.318799, 17.285552], [14.675251, 4.314667, 15.345513], [13.480382, 2.23862, 13.782726], [11.082427, 10.535612, 20.781332], [9.885131, 8.463976, 19.229362], [8.690007, 10.535336, 17.286708], [11.081267, 10.54127, 15.348385], [9.877588, 8.459181, 13.794773], [11.084735, 6.389298, 20.781691], [9.886791, 4.316383, 19.229772], [8.688649, 6.392059, 17.285161], [11.079897, 6.386431, 15.349365], [9.885039, 4.307764, 13.78681], [11.083735, 2.244159, 20.782462], [9.888248, 0.170304, 19.228747], [8.689978, 2.244348, 17.285753], [11.080873, 2.240588, 15.341715], [9.887953, 0.176033, 13.783988], [7.492809, 8.463372, 20.782388], [6.294889, 6.390951, 19.230228], [5.096165, 8.463427, 17.286395], [7.492164, 8.461991, 15.343381], [6.294381, 6.387917, 13.782923], [7.491325, 4.315689, 20.781203], [6.295706, 2.242794, 19.229805], [5.098213, 4.31679, 17.284465], [7.490137, 4.314847, 15.341788], [6.293594, 2.247614, 13.78319], [7.492664, 0.170127, 20.781726], [13.478073, 10.536999, 19.230272], [5.096774, 0.16944, 17.285004], [7.49185, 0.173069, 15.345509], [13.475212, 10.542714, 13.799219], [3.902687, 6.389887, 20.781606], [2.703481, 4.315438, 19.229992], [15.869099, 6.392072, 17.28461], [3.906172, 6.388323, 15.343852], [2.711054, 4.313344, 13.785244], [3.90173, 2.244321, 20.782289], [2.703186, 0.169959, 19.229105], [1.508127, 2.242591, 17.287067], [3.90128, 2.24715, 15.342322], [2.697458, 0.172872, 13.785856], [0.311341, 0.169619, 20.781938], [6.294852, 10.537677, 19.228126], [12.278683, 0.171761, 17.289427], [0.309465, 0.171786, 15.340453], [6.294011, 10.536393, 13.78125]]}}, "run_times": ["HSE06 bands of a free sheet in our DFT code, on 12×12 k-points (5 atoms): 28 s on 16 vCPUs (Intel Xeon).", "HSE06 bands of a free sheet with spin–orbit coupling in our DFT code, on 12×12 k-points (5 atoms): 960 s on 16 vCPUs (Intel Xeon).", "r²SCAN bands of a free sheet with spin–orbit coupling in our DFT code, on 24×24 k-points (5 atoms): 79 s on 16 vCPUs (Intel Xeon).", "single point in r²SCAN+rVV10, in our DFT code, 3 runs (57 to 117 atoms): 35 to 97 s each on 16 vCPUs (AMD EPYC, Intel Xeon)."]}